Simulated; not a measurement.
{"formula": "Rb3Ce2ZrS6", "space_group": "C2/m", "property": "magnetic ground state among collinear orders", "method": {"name": "r²SCAN+rVV10", "program": "dft", "known_error": "On compounds of Ce, Yb and the actinides in our tests, it told rightly whether a magnet has a net moment or is an antiferromagnet in 29 of 41, and gave moments to 30 of 43 that have no magnetic order. Its competing phases and elements may have used any of our builds. Put on one zero, their energies agreed within 0.13 meV per atom in nine of ten, but about one magnetic run in fifty ended in another state."}, "notes": ["The moments are spins alone, and a site's is that within a sphere whose radius is about 0.4 of its atom's shortest bond.", "The polarisation is averaged over about 0.1 eV.", "r²SCAN leaves the 4f electron of trivalent Ce at the Fermi level, which can make an insulator a metal. A partly filled 4f shell has several states in r²SCAN, and a calculation can end in one that is up to 0.1 eV per atom above the lowest.", "r²SCAN+rVV10 can give a metal moments that are too large, or that the real one lacks, and can choose the wrong order.", "The moment on Ce is the spin alone, without the orbital moment, which opposes the spin and is usually larger."], "caution": "Some of these results are doubtful; see the notes after them.", "values": {"magnetic_order": "ferromagnetic", "kind_of_order_is_decided_in_this_method": false, "net_moment_μB_per_formula_unit": 2.97, "magnetisation_T": 0.1, "site_moments_μB": {"Ce": 1.05, "Zr": 0.34}, "spin_polarisation_at_fermi_level_percent": 72, "list_of_orders_from_another_structure_or_filling": [{"order": "parallel spins with another filling of the orbitals", "energy_meV_per_magnetic_atom": -64}, {"order": "spins opposed in all of the Zr–Zr pairs at 7.05 Å, half at 7.08 Å, 2/3 of the Ce–Ce pairs at 4.08 Å and half of the Ce–Zr pairs at 7.98 Å (0.2 μB on Zr)", "energy_meV_per_magnetic_atom": -54}, {"order": "spins opposed in none of the Zr–Zr pairs at 7.05 Å, none at 7.08 Å, all of the Ce–Ce pairs at 4.08 Å and half of the Ce–Zr pairs at 7.98 Å (0.2 μB on Zr)", "energy_meV_per_magnetic_atom": -46}, {"order": "parallel spins", "energy_meV_per_magnetic_atom": 0}]}, "structure": {"cell": {"a": 7.091, "b": 12.287, "c": 7.967, "beta": 107.32}, "sites": [["Rb", "2a", 0, 0, 0], ["Rb", "4g", 0, 0.3305, 0], ["Ce", "4h", 0, 0.1663, 0.5], ["Zr", "2d", 0, 0.5, 0.5], ["S", "4i", 0.2544, 0, 0.6965], ["S", "8j", 0.2208, 0.3443, 0.6953]], "relaxed_in": "r²SCAN+rVV10", "starting_structure": "a calculated one from the Alexandria database"}, "ground_state": {"method": "r²SCAN+rVV10", "program": "dft", "energy_above_hull_meV_per_atom": 47}, "notes_on_the_results": {"notes": ["By their coarse meshes of k-points, the list's energies can be several meV off.", "The runs in the list of orders had another structure, spin state or filling of the orbitals than the ground state, so their energies don't measure the coupling of its spins.", "The magnetic order is undecided, since an order that lay near or below parallel spins in rougher runs has no final run on this structure. The values are for the lowest that has one.", "This is the lowest state found from 11 collinear starts. The list's distances and energies, per Ce, are from rougher runs with fewer k-points, on the structure to which parallel spins first relaxed. With the two compared states relaxed and with the full k-points, the best other state lies 7.5 meV per Ce higher. The list leaves out further states, from −24 up.", "Parallel spins gain 65 meV per Ce in another structure, to which an opposed order led. Much of that gain may come from another filling of the f orbitals, and not from the atoms' moves.", "Another order, which lay 24 meV per Ce below parallel spins in the rougher runs, has no final run on this state's structure. So their lead may be smaller.", "It isn't a half-metal: the minority spin has a gap of 2.66 eV, but the Fermi level lies 0.05 eV above it."]}}